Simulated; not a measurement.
{"formula": "MoSCl", "space_group": "F-43m", "property": "elastic stiffness", "method": {"name": "r²SCAN, from the stresses under strains of about 1% with the atoms relaxed, at 0 K", "program": "dft", "known_error": "In our tests of r²SCAN on semiconductors and insulators without moments, the bulk modulus was typically 6% from the measured one (167 crystals), and the shear modulus 4%, mostly too high (57)."}, "notes": ["The constants are the independent ones, in Voigt's notation.", "The first three moduli are a polycrystal's, as Hill's means of Reuss's and Voigt's bounds, and they give the sound speeds and the Debye temperature. The hydrostatic bulk modulus is a single crystal's, in the limit of zero pressure. The minimum conductivity is Cahill's estimate of what vibrations alone would carry in the same solid fully disordered, at high temperature, and isn't the crystal's.", "An elastically stable crystal can still have unstable vibrations."], "values": {"bulk_modulus_GPa": 64.9, "shear_modulus_GPa": 39.9, "young_modulus_GPa": 99.4, "poisson_ratio": 0.24, "elastically_stable": true, "elastic_constants_GPa": {"C11": 105, "C12": 44.7, "C44": 47.9}, "density_g_per_cm3": 4.67, "hydrostatic_bulk_modulus_GPa": 64.9, "bulk_modulus_bounds_GPa": [64.9, 64.9], "shear_modulus_bounds_GPa": [39.0, 40.9], "universal_anisotropy_index": 0.25, "bulk_over_shear_modulus": 1.63, "young_moduli_along_x_y_z_GPa": [78.8, 78.8, 78.8], "linear_compressibilities_along_x_y_z_per_TPa": [5.13, 5.13, 5.13], "longitudinal_sound_speed_km_per_s": 5.03, "transverse_sound_speed_km_per_s": 2.92, "mean_sound_speed_km_per_s": 3.24, "debye_temperature_K": 360, "minimum_lattice_thermal_conductivity_W_per_m_K": 0.84}, "structure": {"cell": {"a": 9.759}, "sites": [["Mo", "16e", 0.1005, 0.1005, 0.1005], ["S", "16e", 0.8662, 0.8662, 0.8662], ["Cl", "16e", 0.3684, 0.3684, 0.3684]], "relaxed_in": "r²SCAN", "starting_structure": "a calculated one from the Materials Project"}, "ground_state": {"method": "r²SCAN", "program": "dft", "energy_above_hull_meV_per_atom": 0, "magnetic_order": "none"}, "notes_on_the_results": {"notes": ["The remaining notes are on the crystal's structure and ground state.", "At its size, the gap in r²SCAN is typically 20 to 40% too narrow, by our tests, and can be under half the real one."]}, "run_times": {"this_property": ["r²SCAN relaxation in a fixed cell for the elastic constants, 2 runs (12 atoms, 5×5×5 k-mesh, 5 steps): 20 to 26 s each on 16 vCPUs (Intel Xeon).", "r²SCAN relaxation in a fixed cell for the elastic constants (12 atoms, 5×5×5 k-mesh, 3 steps): 16 s on 4 vCPUs (Intel Xeon).", "Together these used 13 vCPU-minutes."]}}